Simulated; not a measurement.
{"formula": "Sr4CaO5", "space_group": "I4/m", "property": "vacancy", "of": {"defect": "Ca vacancy", "charge": 0}, "method": {"name": "r²SCAN supercell, relaxed in a fixed cell", "program": "dft", "known_error": "In 25 pure metals the vacancy's energy was 0.3 eV from the measured one on average and up to 1.1 eV off, and five vacancies other than O's in compounds with a gap were 0.2 to 1.1 eV too low; no alloy or metallic compound was checked, and of magnetic compounds only two oxides, whose O vacancies were 0.3 and 0.9 eV too high."}, "notes": ["It is in a supercell of 80 atoms that repeats every 11.4 Å.", "In the compound the chemical potential of Ca is at most its element's, and wherever it is lower, the vacancy costs less by as much.", "Only the neutral defect was calculated, though in a crystal with a gap a charged one may cost less.", "The remaining notes are on the crystal's structure and ground state.", "The gap in r²SCAN is typically 20 to 30% too narrow, by our tests."], "caution": "Some of these results are doubtful; see the notes after them.", "structure": {"cell": {"a": 8.044, "c": 5.101}, "sites": [["Sr", "8h", 0.2021, 0.3995, 0], ["Ca", "2a", 0, 0, 0], ["O", "2b", 0, 0, 0.5], ["O", "8h", 0.0952, 0.7102, 0]], "relaxed_in": "r²SCAN", "starting_structure": "a calculated one from the Alexandria database"}, "values": {"formation_energy_with_its_atom_put_in_its_element_eV": 8.47, "the_same_with_no_atom_moved_eV": 9.95, "element_as": "fcc Ca (space group Fm-3m)", "change_of_net_moment_muB": null}, "ground_state": {"method": "r²SCAN", "program": "dft", "energy_above_hull_meV_per_atom": 20, "magnetic_order": "none"}, "notes_on_the_results": {"notes": ["Relaxing moves the nearest atoms: 6 O by 0.30 Å outwards on average.", "It has a moment of 1.78 μB. This cell's electrons don't divide between the spins in whole numbers, as a lone defect's would, so its moment is unsure. The crystal's gap in r²SCAN is 3.87 eV, and the vacancy leaves 2.0 holes in the valence band or near it. Electrons or holes crowd the band of so small a cell, and an estimate of that, 0.04 eV, has been taken off the energy.", "Many real oxides, nitrides and halides trap a hole on one or two anions beside a cation's vacancy, and a functional without exact exchange tends to spread it. So such a vacancy's empty levels may lie much deeper in the gap, and nothing here shows that it is a shallow acceptor.", "A learned potential (PET-OMat) gave DFT its first guess, and found no other low minimum by pushing the atoms around this vacancy. From the undistorted crystal, DFT reached the same energy. Two further starting structures for DFT had a new bond between two of the vacancy's anions. Those gave no clearly lower form. Also relaxed: the same site from a starting structure with bonded anions, 0.77 eV higher (its largest move is O's 2.57 Å and its shortest new contact is O–O at 1.48 Å); the same site from a starting structure with bonded anions, 0.92 eV higher (its largest move is O's 2.68 Å, its shortest new contact is O–O at 1.48 Å and its highest filled level lies about 0.4 eV above the valence band)."]}, "run_times": {"this_property": ["The learned potential PET-OMat, relaxations of a supercell with a vacancy (79 atoms, 1 defect position): 40 s on 16 vCPUs (Intel Xeon).", "r²SCAN relaxation in a fixed cell, 3 runs (9 k-points): from 44 s (80 atoms, 5 steps) to 5.2 min (79 atoms, 12 steps) on 4 vCPUs, summing to 8.7 min.", "r²SCAN relaxation in a fixed cell, 2 runs (79 atoms, 9 k-points, spin-polarised, 4 steps): 44 to 96 s each on 16 vCPUs.", "r²SCAN relaxation in a fixed cell, 2 runs (79 atoms, 9 k-points): 4 s (5 steps) and 11 s (14 steps) on one H100 GPU.", "r²SCAN single point, 16 runs: from 13 s (10 atoms, 128 k-points) to 5.6 min (79 atoms, 9 k-points, spin-polarised) on 4 vCPUs, summing to 40 min.", "Together these used 4.1 vCPU-hours and 15 s of an H100.", "Its runs, timed or not, include those on the perfect crystal, but not any shared ones behind its element's energy."]}}